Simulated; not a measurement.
{"formula": "La6N4Te", "space_group": "Cmcm", "property": "electric field gradients and quadrupole couplings", "method": {"name": "r²SCAN", "program": "dft", "known_error": "In our tests on 74 crystals, none a known magnet or with a U, 83 quadrupole couplings lay typically 10% from the measured ones, but small ones can be far off, and in four salts with nearly degenerate d orbitals Fe's Mössbauer splittings were mostly 1.6 to 3 times too large."}, "notes": ["The gradients are for atoms at rest. Vzz is the tensor's principal value of largest size. A coupling is the size of eQVzz/h, for the isotope's tabulated quadrupole moment Q (Stone, IAEA, INDC(NDS)-0833, 2021). A site's number counts its element's sites in the structure's order.", "Spin–orbit coupling is left out, which can move the gradients at and beside Te. In our tests it moved some heavy elements' by next to nothing, and Bi's in Bi₂Se₃ by over half.", "The gradients are those of the magnetic state, whose order, uneven filling of the orbitals or slight distortion can give a site a gradient or an asymmetry that the structure's symmetry forbids. Where it makes a site's atoms differ, the largest is given. An NQR line leaves out the hyperfine field of that order, which would split it."], "caution": "Some of these results are doubtful; see the notes after them.", "structure": {"cell": {"a": 3.902, "b": 12.637, "c": 19.936}, "sites": [["La", "4a", 0, 0, 0], ["La", "4c", 0, 0.1315, 0.25], ["La", "8f", 0, 0.2783, 0.5759], ["La", "8f", 0, 0.4593, 0.1426], ["N", "8f", 0, 0.0801, 0.1228], ["N", "8f", 0, 0.3566, 0.0368], ["Te", "4c", 0, 0.8335, 0.25]], "relaxed_in": "r²SCAN", "starting_structure": "a calculated one from the Alexandria database"}, "values": {"sites": {"La1": {"Vzz_1e21_V_per_m2": -6.21, "asymmetry": 0.03, "isotope": "139La", "quadrupole_coupling_size_MHz": 30.9, "highest_NQR_line_MHz": 6.63}, "La2": {"Vzz_1e21_V_per_m2": -19.4, "asymmetry": 0.18, "isotope": "139La", "quadrupole_coupling_size_MHz": 96.8, "highest_NQR_line_MHz": 20.7}, "La3": {"Vzz_1e21_V_per_m2": 10.1, "asymmetry": 0.12, "isotope": "139La", "quadrupole_coupling_size_MHz": 50.5, "highest_NQR_line_MHz": 10.8}, "La4": {"Vzz_1e21_V_per_m2": 6.09, "asymmetry": 0.89, "isotope": "139La", "quadrupole_coupling_size_MHz": 30.3, "highest_NQR_line_MHz": 5.94}, "N1": {"Vzz_1e21_V_per_m2": 0.76, "asymmetry": 1.0, "isotope": "14N", "quadrupole_coupling_size_MHz": 0.377, "highest_NQR_line_MHz": 0.377}, "N2": {"Vzz_1e21_V_per_m2": -1.87, "asymmetry": 0.14, "Vzz_axis": "towards a neighbouring La", "isotope": "14N", "quadrupole_coupling_size_MHz": 0.926, "highest_NQR_line_MHz": 0.726}, "Te": {"Vzz_1e21_V_per_m2": -10.5, "asymmetry": 0.14}}}, "ground_state": {"method": "r²SCAN", "program": "dft", "energy_above_hull_meV_per_atom": 42, "magnetic_order": "antiferromagnetic"}, "notes_on_the_results": {"notes": ["By Löwdin's projections, N1's p orbital along the axis of Vzz holds 1.36 electrons, and the two across it 1.38 each on average; N2's p orbital along the axis of Vzz holds 1.38 electrons, and the two across it 1.36 each on average. These counts move charge from anions to cations, so they compare only between sites with like neighbours, and to about 0.03 electron. In our tests an imbalance of under 0.2 electron followed the gradient poorly.", "At La1, La2, La3, La4 and Te, a coarser mesh of k-points may change the gradient by up to a quarter, or by 0.04 × 10²¹ V/m² where it is small.", "Where the asymmetry is near 1, Vzz's sign and axis say little.", "The remaining notes are on the crystal's structure and ground state.", "Each spin is spread over several atoms or lies between them. The spin density's absolute value adds up to 0.83 μB per formula unit, and the moments within atomic spheres, without their signs, to 0.21. The state that counts as parallel spins has a net moment of 0.74 μB per formula unit. DFT often gives a metal weak moments that the real one lacks, so this one's may not be real."]}, "run_times": {"this_property": ["r²SCAN single point with electric field gradients, 2 runs (44 atoms, spin-polarised): 97 s (72 k-points) and 2.1 min (108 k-points) on 16 vCPUs (Intel Xeon).", "r²SCAN single point (44 atoms, 108 k-points, spin-polarised): 7.5 min on 16 vCPUs (Intel Xeon).", "Together these used 3.0 vCPU-hours."]}}